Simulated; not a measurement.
{"formula": "AgSbSe2", "space_group": "C2/c", "property": "electric field gradients and quadrupole couplings", "method": {"name": "r²SCAN+rVV10", "program": "dft", "known_error": "In our tests on 74 crystals, 83 quadrupole couplings of various elements lay typically 10% from the measured ones, and within 25% four times in five, though small ones can be far off."}, "notes": ["The gradients are for atoms at rest. Vzz is the tensor's principal value of largest size. A coupling is the size of eQVzz/h, for the isotope's tabulated quadrupole moment Q (Stone, IAEA, INDC(NDS)-0833, 2021).", "Spin–orbit coupling is left out, which can move the gradients at and beside Sb. In our tests it moved some heavy elements' by next to nothing, and Bi's in Bi₂Se₃ by over half.", "The remaining notes are on the crystal's structure and ground state.", "r²SCAN+rVV10 puts Cu's and Ag's filled d levels too high, so such a compound's gap is typically 0.6 to 1.1 eV too narrow, and can close."], "structure": {"cell": {"a": 12.857, "b": 4.35, "c": 7.105, "beta": 96.58}, "sites": [["Ag", "4c", 0.25, 0.25, 0], ["Sb", "4e", 0, 0.2101, 0.25], ["Se", "8f", 0.1303, 0.1813, 0.6139]], "relaxed_in": "r²SCAN+rVV10", "starting_structure": "a calculated one from the Alexandria database"}, "values": {"sites": {"Ag": {"Vzz_1e21_V_per_m2": -11.5, "asymmetry": 0.61}, "Sb": {"Vzz_1e21_V_per_m2": -11.3, "asymmetry": 0.48, "Vzz_axis": "along b", "isotope": "121Sb", "quadrupole_coupling_size_MHz": 149, "highest_NQR_line_MHz": 42.9}, "Se": {"Vzz_1e21_V_per_m2": 14.7, "asymmetry": 0.38}}}, "ground_state": {"method": "r²SCAN+rVV10", "program": "dft", "energy_above_hull_meV_per_atom": 0, "magnetic_order": "none"}, "notes_on_the_results": {"notes": ["By Löwdin's projections, Sb's p orbital along the axis of Vzz holds 0.91 electrons, and the two across it 0.81 each on average. These counts move charge from anions to cations, so they compare only between sites with like neighbours, and to about 0.03 electron. In our tests an imbalance of under 0.2 electron followed the gradient poorly."]}, "run_times": {"this_property": ["r²SCAN+rVV10 single point with electric field gradients (8 atoms, 192 k-points): 18 s on 4 vCPUs (AMD EPYC).", "r²SCAN+rVV10 single point (8 atoms, 192 k-points): 26 s on 4 vCPUs (AMD EPYC).", "Together these used 2.9 vCPU-minutes."]}}